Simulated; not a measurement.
{"material": "amorphous SiO₂/largely crystalline HfO₂ with an oxide layer of Tm, at 3.6×10¹⁴ cations/cm²", "family": "thinner and thicker dipole layers between amorphous silica and largely crystalline hafnia", "design": {"dopant": "Tm", "codopant": null, "share": 50, "cations": 4}, "added_cations_1e14_per_cm2": {"Tm": 3.63}, "method": "Learned potentials made this structure. NEP89 quenched the two films, and PET-MAD relaxed them, and then, with every mass set to 25 u, melted the middle of the stack at 5000 K, held it at 3200 K for 4.5 ps, cooled it to 1400 K in 9 ps and then to 100 K, and relaxed it. r²SCAN in our DFT code at 500 eV (PAW, Γ point, dipole correction) then relaxed it for up to 12 steps, towards 0.12 eV/Å. Atoms tagged 0 stayed where the potentials put them, and those tagged 2 moved as one body. The undoped stacks' and crystalline oxides' values were calculated beforehand in our DFT code, with the same PAW files. A threshold shift is the vacuum step of a blank, which is the same stack with a layer of HfO₂, less this stack's. The learned potential is poor for open 4f shells, so it melted Lu in place of Tm, and only the DFT relaxation tells the two apart. There Tm is trivalent, with its 4f electrons held in the core, so their levels are left out of the gap. The blank's layer has as many cations as this one. What HSE06 adds to the blank is taken from a blank with eight. No cell was tested for whether bonds still join the silica to the hafnia.", "check_against_measurements": "At this dose the method failed its check. With La, Al and Y, mean shifts from the blank were 0.165 V off, where predicting no shift gives 0.166, though the three came out in the measured order. From the stack with no layer, which wasn't the check's zero, they were 0.05 V off. The measured values were interpolated or scaled from other doses, and the other elements and quantities are unchecked at this one. No measured shift was compared for Tm.", "limits": "There is no silicon channel, gate metal or fixed charge, and the layer was put at the interface by hand. The potentials have no explicit long-range electrostatics. PET-MAD's energies favour large dipoles more than r²SCAN's do, so it probably exaggerates differences between layers. The slab's free faces can set its gap. The melt's height is fixed by an assumed volume for each oxide, which the added thickness mostly repeats.", "note": "This is one small glass. Its step scatters from glass to glass by 0.6 to 1.2 V, depending on the layer, so only the mean of many is a prediction. A state's shares are as our DFT code divides it among the atoms, and another division would give other shares.", "caution": "Some of these results are doubtful; see the notes after them.", "zero_of_the_shifts": "The blank only adds HfO₂ to HfO₂, which should shift nothing, yet its vacuum step lies 0.21 ± 0.05 V from that of the stack with no layer, for an unknown cause. So the zero of these shifts is unsure by about that much, and those from the blank were mostly more negative than the measured ones. This layer's mean shift is negative from the blank and positive from the stack with no layer, so the calculation doesn't show which way it moves a threshold.", "threshold_shift_of_all_cells_V": {"mean": -0.012, "standard_error": 0.068, "cells": 128, "mean_from_the_stack_with_no_layer": 0.201}, "r2SCAN": {"vacuum_step_hafnia_less_silica_eV": -2.157, "slab_gap_eV": 3.893, "highest_filled_state_shares": {"O": 0.95, "Si": 0.03, "Hf": 0.0, "Tm": 0.02}, "lowest_empty_state_shares": {"O": 0.39, "Si": 0.0, "Hf": 0.6, "Tm": 0.0}, "threshold_shift_V": 0.275, "largest_force_left_eV_per_angstrom": 0.086, "dopants": {"Tm": {"effective_coordination_number": 4.61, "oxygen_bond_angstrom": 2.166, "share_of_its_oxygens_on_Si": 0.68, "share_of_its_oxygens_on_Hf": 0.53}}, "Si_O_Si_bridges": 41, "oxygens_on_one_Si": 14, "O_O_bonds": 0}, "structure_from_the_learned_potentials": {"cell_angstrom": [10.5, 10.5, 28.0], "elements": "O O Si O O O O Si O O O Si O O O Si O Si Si O O O O O O O Si O Si Si O O O Si O O Si O Si O Si O O O O Si O O Si O Si O O O O Si O O Si O O Si Si O O Si Si O Si Si O O O Hf O Hf O Hf Hf Hf Hf Hf O O O O O Hf O O O O O O O Hf O Hf O Hf O Hf O O Hf O Hf O Hf O O O Hf O O O O Hf O O O O O Hf O Hf Hf O O O Hf O Hf O O O O Hf O Hf O O O O O O Tm Tm O O O Tm O Tm", "tags": "0111011001111001111101001101100101010000011001100000110001111011000011011112221212222212111212112221222111221211112221221212112112111111222221211111111111", "positions_angstrom": [[8.967, 6.445, 8.332], [0.356, 10.047, 12.957], [2.528, 2.451, 11.609], [4.778, 7.033, 9.739], [9.405, 0.626, 8.218], [8.333, 6.639, 12.712], [9.295, 5.042, 10.556], [9.169, 3.607, 6.463], [5.308, 5.463, 5.504], [3.483, 1.134, 11.337], [7.789, 9.405, 12.467], [7.402, 7.875, 12.045], [3.262, 7.733, 11.848], [7.286, 8.563, 8.095], [1.901, 3.538, 7.745], [0.027, 0.831, 12.037], [8.066, 0.009, 10.177], [2.083, 4.317, 9.136], [9.529, 10.295, 9.542], [2.929, 9.245, 9.747], [4.008, 9.13, 7.584], [3.672, 4.708, 9.311], [6.119, 5.39, 7.936], [0.86, 5.498, 9.005], [5.129, 9.43, 10.9], [0.551, 3.469, 15.228], [3.455, 10.267, 8.58], [9.948, 4.867, 13.254], [4.012, 8.255, 10.56], [6.698, 5.622, 6.385], [3.082, 10.198, 5.422], [0.185, 0.375, 10.486], [2.336, 0.606, 7.756], [7.686, 0.349, 11.698], [7.866, 4.524, 6.038], [0.239, 6.947, 11.728], [9.377, 0.523, 6.591], [7.292, 7.122, 6.029], [1.704, 3.716, 6.142], [3.676, 7.601, 5.289], [1.979, 0.696, 6.161], [1.12, 1.98, 12.344], [5.989, 7.647, 12.777], [3.804, 6.419, 7.469], [4.608, 0.813, 9.102], [3.022, 1.211, 15.675], [6.225, 1.09, 11.553], [8.884, 2.026, 6.138], [8.414, 7.812, 9.006], [9.402, 3.874, 8.048], [4.685, 5.792, 8.66], [0.396, 0.261, 6.013], [1.885, 3.231, 10.31], [3.813, 0.34, 16.814], [2.661, 4.949, 5.579], [9.754, 5.168, 8.953], [0.123, 4.007, 5.78], [3.458, 3.408, 12.448], [0.626, 4.888, 14.464], [5.288, 5.686, 14.287], [7.678, 7.59, 10.464], [7.172, 8.71, 6.461], [9.64, 5.844, 11.949], [8.934, 1.248, 12.305], [8.358, 9.813, 6.092], [4.127, 9.036, 5.968], [3.829, 6.07, 5.886], [2.122, 2.226, 5.585], [5.558, 7.254, 14.313], [4.881, 0.542, 10.745], [5.762, 9.239, 5.795], [9.732, 8.727, 9.216], [7.533, 3.952, 15.205], [7.495, 3.313, 16.993], [6.912, 7.477, 15.291], [3.919, 9.386, 21.177], [0.417, 5.505, 22.656], [2.166, 1.55, 22.28], [3.839, 8.589, 16.781], [7.414, 4.142, 21.186], [5.821, 5.713, 18.672], [2.167, 6.802, 22.285], [9.157, 5.552, 20.705], [7.419, 7.95, 22.711], [9.154, 0.302, 20.693], [0.416, 7.948, 22.707], [1.855, 9.354, 16.978], [0.416, 4.139, 21.182], [0.461, 9.62, 19.121], [9.226, 4.452, 17.138], [3.806, 2.647, 15.582], [5.669, 8.272, 20.896], [7.448, 6.973, 18.912], [2.166, 5.551, 20.701], [0.397, 6.842, 18.569], [0.439, 7.786, 16.681], [7.414, 2.697, 22.709], [7.416, 9.388, 21.177], [9.163, 3.026, 20.893], [9.16, 5.807, 18.613], [9.166, 8.272, 20.893], [0.415, 9.387, 21.178], [7.411, 0.255, 22.651], [8.966, 1.855, 17.216], [7.2, 8.234, 17.292], [5.999, 2.017, 17.601], [9.162, 1.551, 22.279], [5.665, 3.025, 20.895], [2.117, 0.314, 18.488], [5.668, 5.554, 20.703], [3.731, 1.73, 18.882], [2.586, 0.385, 14.416], [0.326, 3.079, 17.266], [1.606, 1.444, 16.554], [3.918, 0.252, 22.65], [2.168, 3.022, 20.89], [0.417, 2.695, 22.702], [9.402, 0.247, 18.47], [5.664, 0.302, 20.691], [3.917, 7.947, 22.707], [7.436, 4.371, 18.993], [2.167, 8.272, 20.893], [8.896, 7.093, 16.903], [5.668, 6.801, 22.289], [5.307, 7.314, 17.621], [4.158, 3.187, 17.586], [5.664, 1.548, 22.28], [9.654, 9.595, 16.779], [4.321, 8.114, 14.93], [0.408, 0.254, 22.649], [5.423, 0.324, 18.462], [7.463, 9.846, 18.846], [2.046, 5.596, 18.58], [0.9, 8.367, 14.826], [0.023, 6.033, 15.463], [0.495, 1.603, 18.729], [7.413, 5.505, 22.667], [9.165, 6.802, 22.289], [3.913, 2.694, 22.709], [3.917, 4.139, 21.184], [2.164, 0.3, 20.697], [0.369, 4.362, 19.039], [3.916, 5.504, 22.658], [3.974, 4.719, 19.063], [5.645, 4.494, 17.098], [2.242, 4.008, 17.345], [8.378, 5.822, 14.951], [0.604, 10.405, 15.064], [5.824, 9.624, 16.896], [3.851, 9.51, 18.983], [2.018, 5.46, 13.937], [1.505, 8.107, 12.809], [2.561, 6.934, 17.177], [3.756, 4.37, 14.162]]}, "structure_after_r2SCAN": {"cell_angstrom": [10.5, 10.5, 28.0], "elements": "O O Si O O O O Si O O O Si O O O Si O Si Si O O O O O O O Si O Si Si O O O Si O O Si O Si O Si O O O O Si O O Si O Si O O O O Si O O Si O O Si Si O O Si Si O Si Si O O O Hf O Hf O Hf Hf Hf Hf Hf O O O O O Hf O O O O O O O Hf O Hf O Hf O Hf O O Hf O Hf O Hf O O O Hf O O O O Hf O O O O O Hf O Hf Hf O O O Hf O Hf O O O O Hf O Hf O O O O O O Tm Tm O O O Tm O Tm", "tags": "0111011001111001111101001101100101010000011001100000110001111011000011011112221212222212111212112221222111221211112221221212112112111111222221211111111111", "positions_angstrom": [[8.967, 6.445, 8.332], [0.306, 9.978, 12.925], [2.49, 2.426, 11.586], [4.795, 7.042, 9.722], [9.405, 0.626, 8.218], [8.307, 6.617, 12.702], [9.276, 5.026, 10.549], [9.169, 3.607, 6.463], [5.308, 5.463, 5.504], [3.471, 1.13, 11.326], [7.741, 9.389, 12.468], [7.38, 7.856, 12.03], [3.283, 7.689, 11.823], [7.286, 8.563, 8.095], [1.901, 3.538, 7.745], [0.013, 0.784, 12.024], [8.062, -0.014, 10.179], [2.075, 4.317, 9.136], [9.522, 10.287, 9.533], [2.929, 9.243, 9.747], [4.008, 9.13, 7.584], [3.662, 4.713, 9.316], [6.119, 5.39, 7.936], [0.86, 5.498, 9.005], [5.119, 9.432, 10.906], [0.504, 3.381, 15.17], [3.455, 10.267, 8.58], [9.89, 4.819, 13.239], [4.02, 8.249, 10.542], [6.698, 5.622, 6.385], [3.082, 10.198, 5.422], [0.183, 0.369, 10.47], [2.336, 0.606, 7.756], [7.671, 0.335, 11.692], [7.866, 4.524, 6.038], [0.231, 6.904, 11.75], [9.377, 0.523, 6.591], [7.292, 7.122, 6.029], [1.704, 3.716, 6.142], [3.676, 7.601, 5.289], [1.979, 0.696, 6.161], [1.106, 1.929, 12.344], [5.958, 7.614, 12.742], [3.804, 6.419, 7.469], [4.608, 0.813, 9.102], [2.934, 1.067, 15.613], [6.218, 1.091, 11.55], [8.884, 2.026, 6.138], [8.414, 7.812, 9.006], [9.402, 3.874, 8.048], [4.685, 5.792, 8.66], [0.396, 0.261, 6.013], [1.85, 3.224, 10.304], [3.713, 0.215, 16.776], [2.661, 4.949, 5.579], [9.754, 5.168, 8.953], [0.123, 4.007, 5.78], [3.394, 3.396, 12.446], [0.573, 4.82, 14.439], [5.314, 5.603, 14.224], [7.675, 7.585, 10.458], [7.172, 8.71, 6.461], [9.608, 5.821, 11.94], [8.927, 1.212, 12.307], [8.358, 9.813, 6.092], [4.127, 9.036, 5.968], [3.829, 6.07, 5.886], [2.122, 2.226, 5.585], [5.512, 7.181, 14.252], [4.875, 0.542, 10.741], [5.762, 9.239, 5.795], [9.734, 8.721, 9.218], [7.426, 3.78, 15.138], [7.384, 3.15, 16.919], [6.841, 7.397, 15.257], [3.809, 9.234, 21.116], [0.308, 5.353, 22.596], [2.056, 1.398, 22.22], [3.738, 8.453, 16.733], [7.305, 3.99, 21.126], [5.702, 5.551, 18.604], [2.058, 6.65, 22.224], [9.047, 5.4, 20.645], [7.309, 7.798, 22.651], [9.045, 0.15, 20.633], [0.307, 7.796, 22.647], [1.763, 9.222, 16.948], [0.307, 3.987, 21.122], [0.341, 9.472, 19.062], [9.095, 4.324, 17.05], [3.724, 2.498, 15.536], [5.56, 8.12, 20.836], [7.322, 6.804, 18.854], [2.056, 5.399, 20.641], [0.285, 6.675, 18.535], [0.334, 7.661, 16.665], [7.304, 2.545, 22.649], [7.306, 9.236, 21.117], [9.054, 2.874, 20.833], [9.044, 5.66, 18.548], [9.056, 8.12, 20.833], [0.306, 9.235, 21.118], [7.301, 0.103, 22.591], [8.864, 1.714, 17.138], [7.081, 8.088, 17.249], [5.896, 1.869, 17.588], [9.053, 1.399, 22.219], [5.555, 2.873, 20.835], [2.007, 0.176, 18.434], [5.558, 5.402, 20.643], [3.621, 1.578, 18.855], [2.487, 0.203, 14.387], [0.218, 2.952, 17.187], [1.512, 1.318, 16.485], [3.808, 0.1, 22.59], [2.058, 2.87, 20.83], [0.307, 2.543, 22.642], [9.289, 0.117, 18.41], [5.554, 0.15, 20.631], [3.807, 7.795, 22.647], [7.321, 4.211, 18.932], [2.057, 8.12, 20.832], [8.792, 6.974, 16.876], [5.558, 6.649, 22.229], [5.187, 7.156, 17.563], [4.046, 3.014, 17.544], [5.555, 1.396, 22.22], [9.556, 9.486, 16.738], [4.234, 7.983, 14.876], [0.299, 0.102, 22.589], [5.318, 0.178, 18.423], [7.355, 9.695, 18.806], [1.935, 5.444, 18.522], [0.769, 8.261, 14.822], [-0.052, 5.91, 15.477], [0.385, 1.46, 18.648], [7.304, 5.353, 22.607], [9.056, 6.65, 22.229], [3.804, 2.542, 22.649], [3.807, 3.987, 21.124], [2.054, 0.148, 20.637], [0.25, 4.202, 18.968], [3.807, 5.352, 22.598], [3.865, 4.553, 19.012], [5.515, 4.335, 17.025], [2.141, 3.867, 17.292], [8.286, 5.672, 14.909], [0.453, 10.294, 15.052], [5.701, 9.475, 16.863], [3.745, 9.36, 18.931], [1.97, 5.419, 13.945], [1.538, 8.029, 12.84], [2.458, 6.799, 17.15], [3.731, 4.303, 14.185]]}, "notes_on_the_results": {"known_limit": "Where our DFT code holds a lanthanide's 4f shell in the core, it uses pslibrary's PAW files with an added f projector. That projector was set by agreement with VASP, so a repeat in VASP isn't wholly independent. "}, "run_times": ["melt and quench of 2 cells with the learned potential PET-MAD, 64 runs (154 atoms): 1,906 to 5,126 s each on 4 vCPUs (AMD EPYC, Intel Xeon).", "r²SCAN relaxation in our DFT code, 128 runs (154 atoms): 114 to 823 s each on 16 vCPUs (AMD EPYC, Intel Xeon).", "HSE06 single point in our DFT code, 4 runs (154 atoms): 477 to 564 s each on 16 vCPUs (AMD EPYC)."]}